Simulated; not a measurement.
{"formula": "HfZrO4", "space_group": "Cmmm", "property": "Seebeck coefficient against doping and temperature", "of": {"carriers": "holes"}, "method": {"name": "Boltzmann equation at a constant relaxation time, on HSE06's bands with spin–orbit coupling, as our own script fitted them to its levels and r²SCAN's", "program": "The DFT code and BoltzTraP2 26.3.1", "known_error": "In our only tests with gaps over 1 eV in r²SCAN, on three oxides and TiCoSb, whose gaps reach 2.2 eV, it fell short of all 14 measured coefficients, typically by a third."}, "notes": ["BoltzTraP2 interpolated the bands from 361 k-points that symmetry leaves distinct, and misses further points near the edges by about 1 meV.", "Each mass is that of one parabolic band with as many holes and the same conductivity or Seebeck coefficient.", "The values without an axis are for grains of all orientations side by side.", "While one sign of carrier conducts, the coefficient depends on how the relaxation time changes with energy, and not on its length. The second set of values has scattering in proportion to the density of states, which in doped crystals missed measurements by more, nearly always falling short, and sometimes had the wrong sign.", "Doping only moves the Fermi level in the static crystal's bands, which is crude at 10²¹ per cm³. Phonon drag and polarons are left out, and whether the crystal can be so doped or so heated isn't calculated.", "The remaining notes are on the crystal's structure and ground state.", "The gap in r²SCAN is typically 20 to 30% too narrow, by our tests."], "caution": "Some of these results are doubtful; see the notes after them.", "values": {"net_doping_per_cm3": [1e+18, 1e+19, 1e+20, 1e+21], "seebeck_coefficient_microvolt_per_K": {"300 K": [574, 377, 188, 55], "600 K": [664, 466, 271, 105], "900 K": [722, 524, 328, 153]}, "seebeck_coefficient_with_scattering_by_density_of_states_microvolt_per_K": {"300 K": [526, 329, 148, 31], "600 K": [614, 416, 223, 63], "900 K": [663, 465, 269, 92]}, "seebeck_coefficient_by_axis_microvolt_per_K": {"a": {"300 K": [573, 376, 188, 54], "600 K": [662, 464, 270, 104], "900 K": [720, 522, 326, 152]}, "b": {"300 K": [574, 376, 188, 55], "600 K": [663, 465, 270, 105], "900 K": [721, 523, 328, 154]}, "c": {"300 K": [576, 378, 190, 56], "600 K": [665, 468, 273, 107], "900 K": [723, 525, 329, 154]}}, "conductivity_over_relaxation_time_1e18_per_ohm_m_s": {"300 K": [0.015, 0.15, 1.5, 14], "600 K": [0.014, 0.14, 1.4, 13], "900 K": [0.014, 0.14, 1.4, 13]}, "conductivity_over_relaxation_time_by_axis_1e18_per_ohm_m_s": {"a": {"300 K": [0.016, 0.16, 1.6, 14], "600 K": [0.015, 0.15, 1.5, 14], "900 K": [0.014, 0.14, 1.4, 13]}, "b": {"300 K": [0.015, 0.15, 1.5, 14], "600 K": [0.015, 0.15, 1.5, 14], "900 K": [0.014, 0.14, 1.4, 13]}, "c": {"300 K": [0.014, 0.14, 1.4, 13], "600 K": [0.014, 0.14, 1.4, 13], "900 K": [0.013, 0.13, 1.3, 12]}}, "fermi_level_below_the_valence_band_top_eV": {"300 K": [-0.11, -0.05, 0.02, 0.19], "600 K": [-0.27, -0.15, -0.02, 0.17], "900 K": [-0.46, -0.28, -0.09, 0.15]}, "conductivity_mass_in_electron_masses": {"300 K": [1.9, 1.9, 1.9, 2.0], "600 K": [2.0, 2.0, 2.0, 2.1], "900 K": [2.0, 2.0, 2.1, 2.2]}, "seebeck_mass_in_electron_masses": {"300 K": [1.9, 1.9, 1.9, 1.9], "600 K": [1.9, 1.9, 1.9, 1.9], "900 K": [1.9, 2.0, 2.0, 2.1]}, "highest_power_factor_over_relaxation_time_1e10_W_per_m_K2_s": {"300 K": 5.7, "600 K": 15, "900 K": 31}, "doping_at_that_power_factor_per_cm3": {"300 K": 2e+20, "600 K": 6e+20, "900 K": 1e+21}, "seebeck_coefficient_at_that_power_factor_microvolt_per_K": {"300 K": 136, "600 K": 135, "900 K": 153}, "gap_of_these_bands_eV": 5.3}, "structure": {"cell": {"a": 6.856, "b": 6.871, "c": 3.239}, "sites": [["Hf", "2a", 0, 0, 0], ["Zr", "2c", 0.5, 0, 0.5], ["O", "4g", 0.3043, 0, 0], ["O", "4j", 0, 0.1935, 0.5]], "relaxed_in": "r²SCAN", "starting_structure": "a calculated one from the Materials Project"}, "ground_state": {"method": "r²SCAN", "program": "dft", "energy_above_hull_meV_per_atom": 52, "magnetic_order": "none"}, "notes_on_the_results": {"notes": ["The bands are r²SCAN's, corrected by a fit to HSE06's own levels at 67 k-points. Near the edges the fit misses a point that is left out of it by about 1 meV, on average.", "The bands have a gap of 5.30 eV, against a gap of 4.20 eV in r²SCAN with spin–orbit coupling.", "Within 0.3 eV of their top, the valence bands have maxima at Γ (one valley).", "The highest power factor is sought among the dopings of 10¹⁷ to 10²¹ per cm³ that give the coefficient the carriers' own sign, and leave the Fermi level within 0.5 eV of the gap. At 900 K it is still rising at one of those limits.", "The remaining notes are on the crystal's structure and ground state.", "Another structure of this formula, one from the Materials Project in space group I4_1md, lies 15 meV per atom below the crystal."]}, "run_times": {"this_property": ["r²SCAN+SOC single point with band energies, 4 runs (6 atoms, 128 k-points): from 13 s (bands at 111 k-points) to 24 s (bands at 74 k-points) on 16 vCPUs (AMD EPYC), summing to 80 s.", "r²SCAN+SOC single point with band energies (6 atoms, 128 k-points, bands at 19 k-points): 38 s on 4 vCPUs (AMD EPYC).", "Gaussian-process model of a hybrid's correction to the bands, 3 runs: 2 s each on 4 vCPUs (AMD EPYC), summing to 6 s.", "HSE06+SOC single point with band energies, 2 runs (6 atoms, 64 k-points, light settings): 3.8 min (bands at 20 k-points) and 8.1 min (bands at 28 k-points) on 16 vCPUs.", "BoltzTraP2, band interpolation and Boltzmann transport (6 atoms, 7 bands, 361 irreducible k-points): 8 s on 4 vCPUs (AMD EPYC).", "BoltzTraP2, band interpolation and search for valleys (6 atoms, 7 bands, 361 irreducible k-points): 4 s on 4 vCPUs (AMD EPYC).", "Together these used 3.6 vCPU-hours."]}}